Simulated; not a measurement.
{"formula": "La8ScIn2", "space_group": "Immm", "property": "orbital make-up of the electronic states", "method": {"name": "r²SCAN, with Löwdin's projections of the states", "program": "our DFT code", "known_error": "In our tests on 61 crystals, our DFT code and VASP agreed within 0.05 eV on a centre and 1 point on a share nine times in ten, but another choice of orbitals often changes a share by 10 to 60% of itself, and typically moves a centre by 0.1 eV, or by 0.3 for an early metal's d and 0.7 for a metal's p."}, "notes": ["Our DFT code projects the states on free atoms' orbitals, made orthogonal by Löwdin's method, and our own script averages over energy, so counts and shares are approximate.", "A shell's centre is the mean energy of the middle 80% of its filled states, over all its element's atoms, and its marks are the means around their 10% and 90% points. Its count includes its share of the bonds, so a formally empty shell has one too.", "Energies are from the Fermi level, and states are counted down to −12 eV, or −17 for La 5d, Sc 3d, In 5s and In 5p. A shell may have gaps between its marks, so its centre is a mean and needn't be a level. Weight in a distant band can pull a mark far out, and the centre too.", "Densities of states are of both spins, and are converged to about 5%, except beside narrow peaks and in dips. Those at the Fermi level are averaged over about 0.1 eV, so beside a steep edge they take in its tail.", "The rest of the states lies in shells that aren't named, such as most elements' outer s, or in no orbital, as between the atoms. Most metals' empty p shells aren't projected on, so their neighbours' counts and shares take in part of that weight.", "The d shells of La and Sc are wide enough to take in part of the neighbours' states, so their weight in the filled states and at the Fermi level can be too high.", "The f shell of La is empty in the free atom, so its count is mixed in from other states, and its weight in the filled states and at the Fermi level depends much on the projection.", "These states are calculated without spin–orbit coupling, which would split In 5p."], "caution": "The crystal's structure or ground state is in some doubt; see the notes after the results.", "values": {"filled_shells": {"La 5d": {"electrons_per_atom": 2.3, "centre_eV": -1.06, "lower_mark_eV": -2.9, "upper_mark_eV": -0.2}, "La 4f": {"electrons_per_atom": 0.1, "centre_eV": -0.7, "lower_mark_eV": -1.9, "upper_mark_eV": -0.1}, "Sc 3d": {"electrons_per_atom": 1.5, "centre_eV": -0.65, "lower_mark_eV": -1.5, "upper_mark_eV": -0.1}, "In 5s": {"electrons_per_atom": 1.2, "centre_eV": -5.43, "lower_mark_eV": -5.7, "upper_mark_eV": -4.6}, "In 5p": {"electrons_per_atom": 2.1, "centre_eV": -1.45, "lower_mark_eV": -2.2, "upper_mark_eV": -0.5}}, "states_at_the_fermi_level_per_eV_per_atom": 1.03, "mean_states_per_eV_per_atom_in_ranges_from_the_fermi_level": {"−1.5 to 0 eV": 1.22, "−0.3 to 0 eV": 1.21, "0 to 0.3 eV": 1.23, "0 to 1.5 eV": 1.65}, "shares_at_the_fermi_level_percent": {"La 5d": 66, "Sc 3d": 10, "La 4f": 8, "In 5p": 6, "In 5s": 1, "the rest": 9}, "states_at_the_fermi_level_per_eV_per_atom_of_its_element": {"La 5d": 0.93, "La 4f": 0.11, "Sc 3d": 1.16, "In 5s": 0.06, "In 5p": 0.35}}, "structure": {"cell": {"a": 5.31, "b": 8.928, "c": 15.923}, "sites": [["La", "4g", 0, 0.327, 0], ["La", "4i", 0, 0, 0.1439], ["La", "8l", 0, 0.2214, 0.3438], ["Sc", "2b", 0, 0.5, 0.5], ["In", "4j", 0.5, 0, 0.3049]], "relaxed_in": "r²SCAN", "starting_structure": "a calculated one from the Alexandria database"}, "ground_state": {"method": "r²SCAN", "program": "our DFT code", "energy_above_hull_meV_per_atom": 85, "magnetic_order": "antiferromagnetic"}, "notes_on_the_results": {"notes": ["Within 1.5 eV of the Fermi level the density of states, per eV and atom and averaged over about 0.1 eV, is highest (2.34) at the upper end of that range. Within 1.5 eV of the Fermi level it is lowest (0.89) at the lower end of that range.", "The remaining notes are on the crystal's structure and ground state.", "DFT often gives a metal weak moments that the real one lacks, so this one's may not be real."]}, "run_times": {"this_property": ["Our DFT code, r²SCAN single point with density of states (22 atoms, 84 k-points, 520-point k-mesh for the density of states, spin-polarised): 12 min on 16 vCPUs (Intel Xeon)."]}}